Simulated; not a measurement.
{"formula": "NbAlB4", "space_group": "P6/mmm", "property": "electric field gradients and quadrupole couplings", "method": {"name": "r²SCAN", "program": "dft", "known_error": "In our tests on 74 crystals, 83 quadrupole couplings of various elements lay typically 10% from the measured ones, and within 25% four times in five, though small ones can be far off."}, "notes": ["The gradients are for atoms at rest. Vzz is the tensor's principal value of largest size. A coupling is the size of eQVzz/h, for the isotope's tabulated quadrupole moment Q (Stone, IAEA, INDC(NDS)-0833, 2021)."], "caution": "Some of these results are doubtful; see the notes after them.", "structure": {"cell": {"a": 2.999, "c": 6.824}, "sites": [["Nb", "1a", 0, 0, 0], ["Al", "1b", 0, 0, 0.5], ["B", "4h", "1/3", "2/3", 0.2621]], "relaxed_in": "r²SCAN", "starting_structure": "a calculated one, made by putting other elements into a structure from the Materials Project or the Crystallography Open Database and relaxing it with the learned potential PET-OMat"}, "values": {"sites": {"Nb": {"Vzz_1e21_V_per_m2": 3.86, "asymmetry": 0.0, "isotope": "93Nb", "quadrupole_coupling_size_MHz": 29.8, "highest_NQR_line_MHz": 4.97}, "Al": {"Vzz_1e21_V_per_m2": 0.83, "asymmetry": 0.0, "Vzz_axis": "along c", "isotope": "27Al", "quadrupole_coupling_size_MHz": 2.96, "highest_NQR_line_MHz": 0.887}, "B": {"Vzz_1e21_V_per_m2": 0.66, "asymmetry": 0.0, "isotope": "11B", "quadrupole_coupling_size_MHz": 0.646, "highest_NQR_line_MHz": 0.323}}}, "ground_state": {"method": "r²SCAN", "program": "dft", "energy_above_hull_meV_per_atom": 22, "magnetic_order": "none"}, "notes_on_the_results": {"notes": ["By Löwdin's projections, Al's p orbital along the axis of Vzz holds 0.41 electrons, and the two across it 0.49 each on average. These counts move charge from anions to cations, so they compare only between sites with like neighbours, and to about 0.03 electron. In our tests an imbalance of under 0.2 electron followed the gradient poorly.", "At Nb and B, a coarser mesh of k-points may change the gradient by up to a quarter, or by 0.04 × 10²¹ V/m² where it is small."]}, "run_times": {"this_property": ["r²SCAN single point with electric field gradients, 2 runs (6 atoms): 8 s (4,410 k-points) and 16 s (8,748 k-points) on 4 vCPUs (AMD EPYC).", "r²SCAN single point (6 atoms, 2,312 k-points): 8 s on 4 vCPUs (AMD EPYC).", "Together these used 2.1 vCPU-minutes."]}}